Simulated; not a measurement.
{"formula": "Mg4Au5Sb", "space_group": "P4/mmm", "property": "band gap", "method": {"name": "HSE06, without phonons or spin–orbit coupling, but for the values that name the coupling", "program": "dft", "known_error": "In our tests HSE06 closed several narrow gaps, of up to 0.3 eV, and an optical one of 0.75 eV. A zero can also be false where the real crystal has a lower symmetry."}, "values": {"band_gap_eV": 0.0, "band_gap_with_spin_orbit_eV": 0.0}, "structure": {"cell": {"a": 3.324, "c": 16.742}, "sites": [["Mg", "2g", 0, 0, 0.0958], ["Mg", "2g", 0, 0, 0.2873], ["Au", "1c", 0.5, 0.5, 0], ["Au", "2h", 0.5, 0.5, 0.1925], ["Au", "2h", 0.5, 0.5, 0.3769], ["Sb", "1b", 0, 0, 0.5]], "relaxed_in": "r²SCAN", "starting_structure": "a calculated one from the Alexandria database"}, "ground_state": {"method": "r²SCAN", "program": "dft", "energy_above_hull_meV_per_atom": 88, "band_gap_eV": 0.0, "band_gap_with_spin_orbit_eV": 0.0, "magnetic_order": "none"}, "notes_on_the_results": {"notes": ["When HSE06 is made self-consistent with spin–orbit coupling, there is still no gap."]}, "run_times": {"this_property": ["HSE06 single point with band energies (10 atoms, 98 k-points, bands at 5 k-points): 20 s on 16 vCPUs (AMD EPYC).", "r²SCAN+SOC single point with band energies (10 atoms, 144 k-points, with a search for the band edges over many further k-points): 12 s on 16 vCPUs (AMD EPYC).", "HSE06+SOC single point with band energies (10 atoms, 98 k-points, bands at 2 k-points): 3.6 min on 32 vCPUs (Intel Xeon).", "Together these used 2.1 vCPU-hours."]}}